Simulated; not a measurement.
{"material": "amorphous Ge₀.₉Al₀.₁O₁.₉₅ on GaN", "family": "amorphous insulators on GaN and silicon carbide", "design": {"channel": "GaN", "host": "Ge", "guest": "Al", "share": 0.1, "nitrogen": 0}, "what": "one periodic stack of amorphous Ge₀.₉Al₀.₁O₁.₉₅ and GaN(0001), with two interfaces", "formula": "Al4Ga120Ge36H18N120O87", "method": "Quenched from the melt with the learned potential PET-MAD, and partly relaxed in r²SCAN with the channel's inner planes held. The barriers use this stack's line-up, HSE06 edges for the channel, and dielectric-dependent PBE0 edges for the vibrating glass. The channel is two mirrored halves, whose backs are capped with hydrogen and face each other across a gap.", "check_against_measurements": {"summary": "Barriers for holes were compared with 18 photoemission values from three groups, mostly of simple oxides on GaN. A change of insulator within one group's values was 0.63 eV off, against 1.03 eV for predicting no change, but among the metal oxides alone it was hardly better than predicting no change. Barriers for electrons failed the same check (1.6 eV off, no better than no change), and oxynitrides, the interface's own dipole and the other properties are unchecked.", "properties": {"barrier for holes": {"bar": "missed, with an error in a change of 0.63 eV, where 0.5 was allowed and predicting no change gives 1.03", "least_change_taken_as_resolved": "0.65 eV"}}, "failed": {"barrier for electrons": "an error in a change of 1.63 eV, against a bar of 0.50 and 1.60 for predicting no change"}}, "known_limit": "Against 12 measured cases on GaN and SiC, ten of this method's conduction edges were within about 0.8 eV, as often high as low. MgO's was about 3 eV too low, and that of an oxide of Al and Ti 1.5 eV too high. So a change in the barrier for electrons between insulators was no better than predicting none.", "caveats": ["By our own rule, a cell is partly crystallised if its cations' strongest Bragg peak is over half a perfect crystal's. Glassy ones have 0.15 to 0.4 of it, and some lie between.", "The hybrid's gaps of these glasses can miss those of real films by about 2 eV either way. Silica's is 9.9 eV against a measured 8.9 (Afanas'ev and Stesmans, 2000), and MgO's barriers on GaN are 2.3 eV for holes and 0.1 for electrons, against a measured 1.2 and 2.8 (Supardan and colleagues, 2019)."], "quench_ps": 13.8, "partly_crystallised": false, "strongest_bragg_peak_of_the_cations": 0.282, "barriers_ev": {"electrons": 0.746, "holes": 2.853}, "r2scan_gap_at_one_k_point_ev": 1.672, "largest_force_left_ev_angstrom": 0.057, "structure_from_learned_potential": {"lattice_angstrom": [[9.567, 5.524, 0.0], [-9.567, 5.524, 0.0], [0.0, 0.0, 49.43]], "sites_fractional": [["Ga", 0.0046, 0.5054, 0.567], ["Ga", 0.1683, 0.8353, 0.5682], ["Ga", 0.9975, 0.0068, 0.5703], ["Ga", 0.1674, 0.3349, 0.5665], ["Ga", 0.3361, 0.6683, 0.5692], ["Ga", 0.3345, 0.163, 0.5695], ["Ga", 0.5021, 0.5009, 0.5615], ["Ga", 0.6693, 0.84, 0.569], ["Ga", 0.504, 0.0014, 0.5669], ["Ga", 0.6702, 0.3356, 0.5674], ["Ga", 0.8371, 0.6686, 0.5695], ["Ga", 0.8327, 0.1697, 0.5666], ["N", 0.1739, 0.6722, 0.5543], ["N", 0.3362, 0.9997, 0.5545], ["N", 0.1708, 0.1688, 0.5554], ["N", 0.3346, 0.5004, 0.5543], ["N", 0.5015, 0.8306, 0.5546], ["N", 0.4989, 0.3319, 0.5548], ["N", 0.6696, 0.6685, 0.5555], ["N", 0.8343, 0.0038, 0.554], ["N", 0.6675, 0.1704, 0.5538], ["N", 0.8359, 0.5029, 0.5544], ["N", 0.0005, 0.8398, 0.5561], ["N", 0.0034, 0.3384, 0.5538], ["Ga", 0.1681, 0.668, 0.5153], ["Ga", 0.3336, 0.9995, 0.5154], ["Ga", 0.167, 0.1661, 0.5159], ["Ga", 0.3319, 0.5002, 0.5145], ["Ga", 0.5003, 0.8325, 0.5155], ["Ga", 0.4993, 0.331, 0.5149], ["Ga", 0.6693, 0.6689, 0.5152], ["Ga", 0.8341, 0.0006, 0.5153], ["Ga", 0.667, 0.1671, 0.5149], ["Ga", 0.8339, 0.5007, 0.5154], ["Ga", 0.0002, 0.8349, 0.5163], ["Ga", 0.0, 0.3341, 0.5149], ["N", 0.0, 0.5, 0.5021], ["N", 0.1667, 0.8333, 0.5021], ["N", 0.0, 0.0, 0.5021], ["N", 0.1667, 0.3333, 0.5021], ["N", 0.3333, 0.6667, 0.5021], ["N", 0.3333, 0.1667, 0.5021], ["N", 0.5, 0.5, 0.5021], ["N", 0.6667, 0.8333, 0.5021], ["N", 0.5, 0.0, 0.5021], ["N", 0.6667, 0.3333, 0.5021], ["N", 0.8333, 0.6667, 0.5021], ["N", 0.8333, 0.1667, 0.5021], ["Ga", 0.0, 0.5, 0.4625], ["Ga", 0.1667, 0.8333, 0.4625], ["Ga", 0.0, 0.0, 0.4625], ["Ga", 0.1667, 0.3333, 0.4625], ["Ga", 0.3333, 0.6667, 0.4625], ["Ga", 0.3333, 0.1667, 0.4625], ["Ga", 0.5, 0.5, 0.4625], ["Ga", 0.6667, 0.8333, 0.4625], ["Ga", 0.5, 0.0, 0.4625], ["Ga", 0.6667, 0.3333, 0.4625], ["Ga", 0.8333, 0.6667, 0.4625], ["Ga", 0.8333, 0.1667, 0.4625], ["N", 0.1667, 0.6667, 0.4496], ["N", 0.3333, 1.0, 0.4496], ["N", 0.1667, 0.1667, 0.4496], ["N", 0.3333, 0.5, 0.4496], ["N", 0.5, 0.8333, 0.4496], ["N", 0.5, 0.3333, 0.4496], ["N", 0.6667, 0.6667, 0.4496], ["N", 0.8333, 1.0, 0.4496], ["N", 0.6667, 0.1667, 0.4496], ["N", 0.8333, 0.5, 0.4496], ["N", 0.0, 0.8333, 0.4496], ["N", 1.0, 0.3333, 0.4496], ["Ga", 0.1667, 0.6667, 0.41], ["Ga", 0.3333, 1.0, 0.41], ["Ga", 0.1667, 0.1667, 0.41], ["Ga", 0.3333, 0.5, 0.41], ["Ga", 0.5, 0.8333, 0.41], ["Ga", 0.5, 0.3333, 0.41], ["Ga", 0.6667, 0.6667, 0.41], ["Ga", 0.8333, 1.0, 0.41], ["Ga", 0.6667, 0.1667, 0.41], ["Ga", 0.8333, 0.5, 0.41], ["Ga", 0.0, 0.8333, 0.41], ["Ga", 1.0, 0.3333, 0.41], ["N", 0.0, 0.5, 0.397], ["N", 0.1667, 0.8333, 0.397], ["N", 0.0, 0.0, 0.397], ["N", 0.1667, 0.3333, 0.397], ["N", 0.3333, 0.6667, 0.397], ["N", 0.3333, 0.1667, 0.397], ["N", 0.5, 0.5, 0.397], ["N", 0.6667, 0.8333, 0.397], ["N", 0.5, 0.0, 0.397], ["N", 0.6667, 0.3333, 0.397], ["N", 0.8333, 0.6667, 0.397], ["N", 0.8333, 0.1667, 0.397], ["Ga", 0.0, 0.5, 0.3575], ["Ga", 0.1667, 0.8333, 0.3575], ["Ga", 0.0, 0.0, 0.3575], ["Ga", 0.1667, 0.3333, 0.3575], ["Ga", 0.3333, 0.6667, 0.3575], ["Ga", 0.3333, 0.1667, 0.3575], ["Ga", 0.5, 0.5, 0.3575], ["Ga", 0.6667, 0.8333, 0.3575], ["Ga", 0.5, 0.0, 0.3575], ["Ga", 0.6667, 0.3333, 0.3575], ["Ga", 0.8333, 0.6667, 0.3575], ["Ga", 0.8333, 0.1667, 0.3575], ["N", 0.1667, 0.6667, 0.3445], ["N", 0.3333, 1.0, 0.3445], ["N", 0.1667, 0.1667, 0.3445], ["N", 0.3333, 0.5, 0.3445], ["N", 0.5, 0.8333, 0.3445], ["N", 0.5, 0.3333, 0.3445], ["N", 0.6667, 0.6667, 0.3445], ["N", 0.8333, 1.0, 0.3445], ["N", 0.6667, 0.1667, 0.3445], ["N", 0.8333, 0.5, 0.3445], ["N", 0.0, 0.8333, 0.3445], ["N", 1.0, 0.3333, 0.3445], ["H", 0.3333, 1.0, 0.3239], ["H", 0.1667, 0.1667, 0.3239], ["H", 0.3333, 0.5, 0.3239], ["H", 0.5, 0.8333, 0.3239], ["H", 0.6667, 0.6667, 0.3239], ["H", 0.6667, 0.1667, 0.3239], ["H", 0.8333, 0.5, 0.3239], ["H", 0.0, 0.8333, 0.3239], ["H", 1.0, 0.3333, 0.3239], ["Ga", 0.0015, 0.501, 0.0032], ["Ga", 0.1648, 0.8357, 0.0011], ["Ga", 0.9961, 0.9982, 0.9994], ["Ga", 0.1662, 0.3308, 0.0005], ["Ga", 0.3301, 0.6676, 0.0005], ["Ga", 0.3363, 0.1673, 0.9983], ["Ga", 0.5042, 0.5029, 0.9985], ["Ga", 0.6649, 0.8351, 0.9995], ["Ga", 0.5006, 0.0016, 0.0023], ["Ga", 0.668, 0.335, 0.0012], ["Ga", 0.8355, 0.6685, 0.0013], ["Ga", 0.8421, 0.1732, 0.9978], ["N", 0.1689, 0.6707, 0.014], ["N", 0.3343, 0.0017, 0.0132], ["N", 0.1682, 0.1622, 0.0124], ["N", 0.3361, 0.503, 0.0114], ["N", 0.4956, 0.8329, 0.0133], ["N", 0.4996, 0.3342, 0.0129], ["N", 0.6671, 0.6701, 0.0129], ["N", 0.8301, 0.0023, 0.0126], ["N", 0.6706, 0.1683, 0.0121], ["N", 0.8327, 0.4983, 0.0143], ["N", 0.9993, 0.8347, 0.0138], ["N", 0.0029, 0.3338, 0.0144], ["Ga", 0.1675, 0.6677, 0.0531], ["Ga", 0.3332, 0.0007, 0.0526], ["Ga", 0.1669, 0.1653, 0.0519], ["Ga", 0.3341, 0.5003, 0.0518], ["Ga", 0.4996, 0.833, 0.0528], ["Ga", 0.4994, 0.3332, 0.0522], ["Ga", 0.6665, 0.6671, 0.0521], ["Ga", 0.8329, 0.0006, 0.0519], ["Ga", 0.6686, 0.1675, 0.0522], ["Ga", 0.833, 0.4998, 0.0532], ["Ga", 0.9997, 0.8338, 0.0527], ["Ga", 1.0, 0.3323, 0.0529], ["N", 0.0, 0.5, 0.0655], ["N", 0.1667, 0.8333, 0.0655], ["N", 0.0, 0.0, 0.0655], ["N", 0.1667, 0.3333, 0.0655], ["N", 0.3333, 0.6667, 0.0655], ["N", 0.3333, 0.1667, 0.0655], ["N", 0.5, 0.5, 0.0655], ["N", 0.6667, 0.8333, 0.0655], ["N", 0.5, 0.0, 0.0655], ["N", 0.6667, 0.3333, 0.0655], ["N", 0.8333, 0.6667, 0.0655], ["N", 0.8333, 0.1667, 0.0655], ["Ga", 0.0, 0.5, 0.1051], ["Ga", 0.1667, 0.8333, 0.1051], ["Ga", 0.0, 0.0, 0.1051], ["Ga", 0.1667, 0.3333, 0.1051], ["Ga", 0.3333, 0.6667, 0.1051], ["Ga", 0.3333, 0.1667, 0.1051], ["Ga", 0.5, 0.5, 0.1051], ["Ga", 0.6667, 0.8333, 0.1051], ["Ga", 0.5, 0.0, 0.1051], ["Ga", 0.6667, 0.3333, 0.1051], ["Ga", 0.8333, 0.6667, 0.1051], ["Ga", 0.8333, 0.1667, 0.1051], ["N", 0.1667, 0.6667, 0.118], ["N", 0.3333, 1.0, 0.118], ["N", 0.1667, 0.1667, 0.118], ["N", 0.3333, 0.5, 0.118], ["N", 0.5, 0.8333, 0.118], ["N", 0.5, 0.3333, 0.118], ["N", 0.6667, 0.6667, 0.118], ["N", 0.8333, 1.0, 0.118], ["N", 0.6667, 0.1667, 0.118], ["N", 0.8333, 0.5, 0.118], ["N", 0.0, 0.8333, 0.118], ["N", 1.0, 0.3333, 0.118], ["Ga", 0.1667, 0.6667, 0.1576], ["Ga", 0.3333, 1.0, 0.1576], ["Ga", 0.1667, 0.1667, 0.1576], ["Ga", 0.3333, 0.5, 0.1576], ["Ga", 0.5, 0.8333, 0.1576], ["Ga", 0.5, 0.3333, 0.1576], ["Ga", 0.6667, 0.6667, 0.1576], ["Ga", 0.8333, 1.0, 0.1576], ["Ga", 0.6667, 0.1667, 0.1576], ["Ga", 0.8333, 0.5, 0.1576], ["Ga", 0.0, 0.8333, 0.1576], ["Ga", 1.0, 0.3333, 0.1576], ["N", 0.0, 0.5, 0.1706], ["N", 0.1667, 0.8333, 0.1706], ["N", 0.0, 0.0, 0.1706], ["N", 0.1667, 0.3333, 0.1706], ["N", 0.3333, 0.6667, 0.1706], ["N", 0.3333, 0.1667, 0.1706], ["N", 0.5, 0.5, 0.1706], ["N", 0.6667, 0.8333, 0.1706], ["N", 0.5, 0.0, 0.1706], ["N", 0.6667, 0.3333, 0.1706], ["N", 0.8333, 0.6667, 0.1706], ["N", 0.8333, 0.1667, 0.1706], ["Ga", 0.0, 0.5, 0.2102], ["Ga", 0.1667, 0.8333, 0.2102], ["Ga", 0.0, 0.0, 0.2102], ["Ga", 0.1667, 0.3333, 0.2102], ["Ga", 0.3333, 0.6667, 0.2102], ["Ga", 0.3333, 0.1667, 0.2102], ["Ga", 0.5, 0.5, 0.2102], ["Ga", 0.6667, 0.8333, 0.2102], ["Ga", 0.5, 0.0, 0.2102], ["Ga", 0.6667, 0.3333, 0.2102], ["Ga", 0.8333, 0.6667, 0.2102], ["Ga", 0.8333, 0.1667, 0.2102], ["N", 0.1667, 0.6667, 0.2231], ["N", 0.3333, 1.0, 0.2231], ["N", 0.1667, 0.1667, 0.2231], ["N", 0.3333, 0.5, 0.2231], ["N", 0.5, 0.8333, 0.2231], ["N", 0.5, 0.3333, 0.2231], ["N", 0.6667, 0.6667, 0.2231], ["N", 0.8333, 1.0, 0.2231], ["N", 0.6667, 0.1667, 0.2231], ["N", 0.8333, 0.5, 0.2231], ["N", 0.0, 0.8333, 0.2231], ["N", 1.0, 0.3333, 0.2231], ["H", 0.3333, 1.0, 0.2438], ["H", 0.1667, 0.1667, 0.2438], ["H", 0.3333, 0.5, 0.2438], ["H", 0.5, 0.8333, 0.2438], ["H", 0.6667, 0.6667, 0.2438], ["H", 0.6667, 0.1667, 0.2438], ["H", 0.8333, 0.5, 0.2438], ["H", 0.0, 0.8333, 0.2438], ["H", 1.0, 0.3333, 0.2438], ["Ge", 0.6401, 0.8247, 0.8954], ["O", 0.889, 0.5881, 0.8702], ["O", 0.0084, 0.7137, 0.6533], ["Ge", 0.4916, 0.5581, 0.86], ["O", 0.9526, 0.4208, 0.6923], ["O", 0.1727, 0.2823, 0.7791], ["O", 0.6779, 0.6035, 0.7394], ["O", 0.8516, 0.1941, 0.6028], ["O", 0.0623, 0.6598, 0.9211], ["Ge", 0.2614, 0.5046, 0.6265], ["O", 0.0437, 0.9078, 0.9165], ["O", 0.976, 0.3971, 0.7904], ["Ge", 0.7518, 0.051, 0.7434], ["Ge", 0.0311, 0.5082, 0.7209], ["Ge", 0.7057, 0.2948, 0.733], ["Ge", 0.8361, 0.4315, 0.7805], ["O", 0.7274, 0.5305, 0.9164], ["O", 0.8982, 0.1549, 0.7617], ["O", 0.1252, 0.9492, 0.79], ["Al", 0.8868, 0.5521, 0.9043], ["Ge", 0.5464, 0.4654, 0.7204], ["O", 0.1663, 0.3064, 0.9647], ["Ge", 0.2727, 0.9904, 0.6251], ["O", 0.1518, 0.8247, 0.8712], ["O", 0.7874, 0.4574, 0.8138], ["O", 0.6776, 0.2891, 0.7691], ["O", 0.7321, 0.1638, 0.7197], ["O", 0.7287, 0.167, 0.8683], ["O", 0.6529, 0.3523, 0.6031], ["O", 0.3622, 0.15, 0.9613], ["O", 0.9842, 0.2413, 0.6513], ["O", 0.1108, 0.4384, 0.7399], ["O", 0.3565, 0.1408, 0.6054], ["Ge", 0.511, 0.1632, 0.9474], ["O", 0.2504, 0.9652, 0.7381], ["O", 0.0249, 0.0669, 0.6059], ["O", 0.2508, 0.5861, 0.7893], ["O", 0.9525, 0.7641, 0.8267], ["O", 0.4478, 0.4824, 0.7917], ["Ge", 0.6828, 0.3299, 0.636], ["O", 0.3113, 0.9213, 0.917], ["O", 0.8697, 0.2017, 0.9613], ["O", 0.8512, 0.6576, 0.606], ["O", 0.511, 0.0074, 0.9624], ["O", 0.1537, 0.3523, 0.6047], ["O", 0.0317, 0.8818, 0.6963], ["O", 0.6603, 0.1733, 0.6485], ["Ge", 0.0268, 0.7058, 0.8507], ["O", 0.165, 0.841, 0.6054], ["Ge", 0.6117, 0.0087, 0.8523], ["Ge", 0.971, 0.7899, 0.7919], ["Ge", 0.0144, 0.8726, 0.6606], ["O", 0.0194, 0.4993, 0.9672], ["O", 0.0444, 0.5505, 0.6027], ["O", 0.6515, 0.3278, 0.962], ["O", 0.8509, 0.3786, 0.907], ["O", 0.6191, 0.3432, 0.8696], ["Ge", 0.5561, 0.003, 0.6353], ["O", 0.6194, 0.9007, 0.6503], ["O", 0.7424, 0.8543, 0.6022], ["O", 0.8725, 0.897, 0.6551], ["Ge", 0.9633, 0.6173, 0.623], ["Ge", 0.4886, 0.8443, 0.947], ["O", 0.5268, 0.4958, 0.9617], ["O", 0.6038, 0.8112, 0.9642], ["Ge", 0.6528, 0.4299, 0.8349], ["O", 0.316, 0.694, 0.9574], ["O", 0.5289, 0.8711, 0.9132], ["Ge", 0.5207, 0.4942, 0.6563], ["Ge", 0.9404, 0.9722, 0.9302], ["Al", 0.0484, 0.3135, 0.7653], ["Ge", 0.0975, 0.8329, 0.7228], ["O", 0.1568, 0.8273, 0.9648], ["O", 0.117, 0.4346, 0.9235], ["O", 0.8703, 0.458, 0.7417], ["O", 0.5927, 0.9991, 0.7593], ["O", 0.8298, 0.6347, 0.9655], ["O", 0.3853, 0.9569, 0.6452], ["O", 0.5368, 0.6451, 0.8906], ["Ge", 0.1012, 0.5739, 0.802], ["O", 0.867, 0.4445, 0.6422], ["O", 1.0, 0.1433, 0.9193], ["O", 0.5269, 0.7769, 0.7923], ["O", 0.161, 0.5275, 0.6502], ["O", 0.808, 0.776, 0.7843], ["O", 0.5994, 0.3391, 0.7153], ["Ge", 0.523, 0.9341, 0.7908], ["O", 0.9943, 0.6313, 0.7833], ["O", 0.1244, 0.6904, 0.7204], ["O", 0.6303, 0.0377, 0.8173], ["O", 0.3644, 0.6426, 0.605], ["Ge", 0.6801, 0.5107, 0.9495], ["O", 0.3894, 0.388, 0.738], ["Ge", 0.2829, 0.0118, 0.7725], ["O", 0.444, 0.9489, 0.862], ["Ge", 0.3422, 0.3314, 0.7713], ["O", 0.5541, 0.9859, 0.6008], ["O", 0.317, 0.1087, 0.8771], ["O", 0.4827, 0.2876, 0.8277], ["Ge", 0.409, 0.6088, 0.8031], ["O", 0.5562, 0.1709, 0.9137], ["O", 0.639, 0.5764, 0.842], ["Ge", 0.9926, 0.195, 0.6185], ["Ge", 0.4224, 0.2586, 0.8617], ["O", 0.7557, 0.8982, 0.7335], ["O", 0.17, 0.0132, 0.6494], ["O", 0.38, 0.385, 0.8703], ["Ge", 0.1369, 0.577, 0.9419], ["O", 0.9625, 0.7954, 0.7469], ["O", 0.6749, 0.8991, 0.8632], ["O", 0.6383, 0.6486, 0.6414], ["O", 0.5134, 0.5266, 0.6911], ["Al", 0.9905, 0.3994, 0.6591], ["Ge", 0.7907, 0.7759, 0.7485], ["Ge", 0.1464, 0.8497, 0.9309], ["O", 0.1076, 0.616, 0.8352], ["Al", 0.3154, 0.9504, 0.8812], ["O", 0.3998, 0.6092, 0.8384], ["Ge", 0.6985, 0.2661, 0.8914], ["Ge", 0.7157, 0.8274, 0.6364], ["O", 0.9388, 0.9539, 0.9648], ["Ge", 0.029, 0.274, 0.943], ["O", 0.78, 0.8565, 0.9153], ["O", 0.358, 0.4346, 0.6417], ["O", 0.582, 0.3763, 0.6563], ["O", 0.3598, 0.9263, 0.79], ["O", 0.3769, 0.1932, 0.7759]]}, "structure_after_r2scan": {"lattice_angstrom": [[9.567, 5.524, 0.0], [-9.567, 5.524, 0.0], [0.0, 0.0, 49.43]], "sites_fractional": [["Ga", 0.0047, 0.5051, 0.567], ["Ga", 0.1685, 0.8351, 0.5681], ["Ga", 0.9993, 0.006, 0.5696], ["Ga", 0.1673, 0.3344, 0.5664], ["Ga", 0.3358, 0.6685, 0.5684], ["Ga", 0.335, 0.1626, 0.5693], ["Ga", 0.5022, 0.5005, 0.5617], ["Ga", 0.6686, 0.8368, 0.5695], ["Ga", 0.5047, 0.0003, 0.5669], ["Ga", 0.6705, 0.3348, 0.5672], ["Ga", 0.8363, 0.6673, 0.5695], ["Ga", 0.8324, 0.1689, 0.5667], ["N", 0.1728, 0.6717, 0.5542], ["N", 0.3368, 0.9993, 0.5546], ["N", 0.1712, 0.1687, 0.5553], ["N", 0.3344, 0.5, 0.5543], ["N", 0.5023, 0.8304, 0.5546], ["N", 0.4994, 0.3314, 0.5549], ["N", 0.67, 0.6677, 0.5552], ["N", 0.8331, 0.0013, 0.5546], ["N", 0.6679, 0.1695, 0.5538], ["N", 0.8362, 0.5023, 0.5544], ["N", 0.0004, 0.8382, 0.556], ["N", 0.0031, 0.3376, 0.554], ["Ga", 0.1678, 0.6679, 0.5153], ["Ga", 0.3337, 0.9994, 0.5154], ["Ga", 0.1672, 0.1662, 0.5157], ["Ga", 0.332, 0.5002, 0.5145], ["Ga", 0.5006, 0.8327, 0.5155], ["Ga", 0.4994, 0.3311, 0.5149], ["Ga", 0.6694, 0.6689, 0.5152], ["Ga", 0.8336, 0.0001, 0.5156], ["Ga", 0.667, 0.1669, 0.5149], ["Ga", 0.834, 0.5007, 0.5154], ["Ga", 0.0001, 0.8345, 0.5162], ["Ga", 0.9999, 0.3341, 0.515], ["N", 0.0, 0.5, 0.5021], ["N", 0.1667, 0.8333, 0.5021], ["N", 0.0, 0.0, 0.5021], ["N", 0.1667, 0.3333, 0.5021], ["N", 0.3333, 0.6667, 0.5021], ["N", 0.3333, 0.1667, 0.5021], ["N", 0.5, 0.5, 0.5021], ["N", 0.6667, 0.8333, 0.5021], ["N", 0.5, 0.0, 0.5021], ["N", 0.6667, 0.3333, 0.5021], ["N", 0.8333, 0.6667, 0.5021], ["N", 0.8333, 0.1667, 0.5021], ["Ga", 0.0, 0.5, 0.4625], ["Ga", 0.1667, 0.8333, 0.4625], ["Ga", 0.0, 0.0, 0.4625], ["Ga", 0.1667, 0.3333, 0.4625], ["Ga", 0.3333, 0.6667, 0.4625], ["Ga", 0.3333, 0.1667, 0.4625], ["Ga", 0.5, 0.5, 0.4625], ["Ga", 0.6667, 0.8333, 0.4625], ["Ga", 0.5, 0.0, 0.4625], ["Ga", 0.6667, 0.3333, 0.4625], ["Ga", 0.8333, 0.6667, 0.4625], ["Ga", 0.8333, 0.1667, 0.4625], ["N", 0.1667, 0.6667, 0.4496], ["N", 0.3333, 1.0, 0.4496], ["N", 0.1667, 0.1667, 0.4496], ["N", 0.3333, 0.5, 0.4496], ["N", 0.5, 0.8333, 0.4496], ["N", 0.5, 0.3333, 0.4496], ["N", 0.6667, 0.6667, 0.4496], ["N", 0.8333, 1.0, 0.4496], ["N", 0.6667, 0.1667, 0.4496], ["N", 0.8333, 0.5, 0.4496], ["N", 0.0, 0.8333, 0.4496], ["N", 1.0, 0.3333, 0.4496], ["Ga", 0.1667, 0.6667, 0.41], ["Ga", 0.3333, 1.0, 0.41], ["Ga", 0.1667, 0.1667, 0.41], ["Ga", 0.3333, 0.5, 0.41], ["Ga", 0.5, 0.8333, 0.41], ["Ga", 0.5, 0.3333, 0.41], ["Ga", 0.6667, 0.6667, 0.41], ["Ga", 0.8333, 1.0, 0.41], ["Ga", 0.6667, 0.1667, 0.41], ["Ga", 0.8333, 0.5, 0.41], ["Ga", 0.0, 0.8333, 0.41], ["Ga", 1.0, 0.3333, 0.41], ["N", 0.0, 0.5, 0.397], ["N", 0.1667, 0.8333, 0.397], ["N", 0.0, 0.0, 0.397], ["N", 0.1667, 0.3333, 0.397], ["N", 0.3333, 0.6667, 0.397], ["N", 0.3333, 0.1667, 0.397], ["N", 0.5, 0.5, 0.397], ["N", 0.6667, 0.8333, 0.397], ["N", 0.5, 0.0, 0.397], ["N", 0.6667, 0.3333, 0.397], ["N", 0.8333, 0.6667, 0.397], ["N", 0.8333, 0.1667, 0.397], ["Ga", 0.0, 0.5, 0.3575], ["Ga", 0.1667, 0.8333, 0.3575], ["Ga", 0.0, 0.0, 0.3575], ["Ga", 0.1667, 0.3333, 0.3575], ["Ga", 0.3333, 0.6667, 0.3575], ["Ga", 0.3333, 0.1667, 0.3575], ["Ga", 0.5, 0.5, 0.3575], ["Ga", 0.6667, 0.8333, 0.3575], ["Ga", 0.5, 0.0, 0.3575], ["Ga", 0.6667, 0.3333, 0.3575], ["Ga", 0.8333, 0.6667, 0.3575], ["Ga", 0.8333, 0.1667, 0.3575], ["N", 0.1667, 0.6667, 0.3445], ["N", 0.3333, 1.0, 0.3445], ["N", 0.1667, 0.1667, 0.3445], ["N", 0.3333, 0.5, 0.3445], ["N", 0.5, 0.8333, 0.3445], ["N", 0.5, 0.3333, 0.3445], ["N", 0.6667, 0.6667, 0.3445], ["N", 0.8333, 1.0, 0.3445], ["N", 0.6667, 0.1667, 0.3445], ["N", 0.8333, 0.5, 0.3445], ["N", 0.0, 0.8333, 0.3445], ["N", 1.0, 0.3333, 0.3445], ["H", 0.3333, 1.0, 0.3239], ["H", 0.1667, 0.1667, 0.3239], ["H", 0.3333, 0.5, 0.3239], ["H", 0.5, 0.8333, 0.3239], ["H", 0.6667, 0.6667, 0.3239], ["H", 0.6667, 0.1667, 0.3239], ["H", 0.8333, 0.5, 0.3239], ["H", 0.0, 0.8333, 0.3239], ["H", 1.0, 0.3333, 0.3239], ["Ga", 0.9995, 0.4994, 0.0031], ["Ga", 0.1628, 0.8337, 0.0003], ["Ga", 0.9932, 0.9969, 0.9993], ["Ga", 0.1629, 0.3279, 0.0002], ["Ga", 0.3281, 0.6653, 0.0007], ["Ga", 0.333, 0.1654, 0.9989], ["Ga", 0.5025, 0.5011, 0.9982], ["Ga", 0.6636, 0.8334, 0.9994], ["Ga", 0.4982, 0.9988, 0.0027], ["Ga", 0.6663, 0.3337, 0.0015], ["Ga", 0.8338, 0.6673, 0.0008], ["Ga", 0.8386, 0.1717, 0.998], ["N", 0.1672, 0.6694, 0.0137], ["N", 0.3316, 0.999, 0.0131], ["N", 0.1654, 0.1605, 0.0124], ["N", 0.3336, 0.5001, 0.011], ["N", 0.4941, 0.8307, 0.0134], ["N", 0.4979, 0.3329, 0.0129], ["N", 0.6656, 0.6684, 0.0127], ["N", 0.8281, 0.0013, 0.0126], ["N", 0.6677, 0.1666, 0.0122], ["N", 0.8313, 0.4977, 0.0141], ["N", 0.9981, 0.8334, 0.0134], ["N", 0.0007, 0.3322, 0.0143], ["Ga", 0.1673, 0.6677, 0.053], ["Ga", 0.3325, 0.0001, 0.0526], ["Ga", 0.1664, 0.1651, 0.0521], ["Ga", 0.3337, 0.4998, 0.0519], ["Ga", 0.4995, 0.8327, 0.0529], ["Ga", 0.4991, 0.3333, 0.0523], ["Ga", 0.6664, 0.667, 0.0521], ["Ga", 0.8326, 0.0005, 0.052], ["Ga", 0.6683, 0.1673, 0.0524], ["Ga", 0.8328, 0.4999, 0.0532], ["Ga", 0.9996, 0.8336, 0.0525], ["Ga", 0.9998, 0.3322, 0.053], ["N", 0.0, 0.5, 0.0655], ["N", 0.1667, 0.8333, 0.0655], ["N", 0.0, 0.0, 0.0655], ["N", 0.1667, 0.3333, 0.0655], ["N", 0.3333, 0.6667, 0.0655], ["N", 0.3333, 0.1667, 0.0655], ["N", 0.5, 0.5, 0.0655], ["N", 0.6667, 0.8333, 0.0655], ["N", 0.5, 0.0, 0.0655], ["N", 0.6667, 0.3333, 0.0655], ["N", 0.8333, 0.6667, 0.0655], ["N", 0.8333, 0.1667, 0.0655], ["Ga", 0.0, 0.5, 0.1051], ["Ga", 0.1667, 0.8333, 0.1051], ["Ga", 0.0, 0.0, 0.1051], ["Ga", 0.1667, 0.3333, 0.1051], ["Ga", 0.3333, 0.6667, 0.1051], ["Ga", 0.3333, 0.1667, 0.1051], ["Ga", 0.5, 0.5, 0.1051], ["Ga", 0.6667, 0.8333, 0.1051], ["Ga", 0.5, 0.0, 0.1051], ["Ga", 0.6667, 0.3333, 0.1051], ["Ga", 0.8333, 0.6667, 0.1051], ["Ga", 0.8333, 0.1667, 0.1051], ["N", 0.1667, 0.6667, 0.118], ["N", 0.3333, 1.0, 0.118], ["N", 0.1667, 0.1667, 0.118], ["N", 0.3333, 0.5, 0.118], ["N", 0.5, 0.8333, 0.118], ["N", 0.5, 0.3333, 0.118], ["N", 0.6667, 0.6667, 0.118], ["N", 0.8333, 1.0, 0.118], ["N", 0.6667, 0.1667, 0.118], ["N", 0.8333, 0.5, 0.118], ["N", 0.0, 0.8333, 0.118], ["N", 1.0, 0.3333, 0.118], ["Ga", 0.1667, 0.6667, 0.1576], ["Ga", 0.3333, 1.0, 0.1576], ["Ga", 0.1667, 0.1667, 0.1576], ["Ga", 0.3333, 0.5, 0.1576], ["Ga", 0.5, 0.8333, 0.1576], ["Ga", 0.5, 0.3333, 0.1576], ["Ga", 0.6667, 0.6667, 0.1576], ["Ga", 0.8333, 1.0, 0.1576], ["Ga", 0.6667, 0.1667, 0.1576], ["Ga", 0.8333, 0.5, 0.1576], ["Ga", 0.0, 0.8333, 0.1576], ["Ga", 1.0, 0.3333, 0.1576], ["N", 0.0, 0.5, 0.1706], ["N", 0.1667, 0.8333, 0.1706], ["N", 0.0, 0.0, 0.1706], ["N", 0.1667, 0.3333, 0.1706], ["N", 0.3333, 0.6667, 0.1706], ["N", 0.3333, 0.1667, 0.1706], ["N", 0.5, 0.5, 0.1706], ["N", 0.6667, 0.8333, 0.1706], ["N", 0.5, 0.0, 0.1706], ["N", 0.6667, 0.3333, 0.1706], ["N", 0.8333, 0.6667, 0.1706], ["N", 0.8333, 0.1667, 0.1706], ["Ga", 0.0, 0.5, 0.2102], ["Ga", 0.1667, 0.8333, 0.2102], ["Ga", 0.0, 0.0, 0.2102], ["Ga", 0.1667, 0.3333, 0.2102], ["Ga", 0.3333, 0.6667, 0.2102], ["Ga", 0.3333, 0.1667, 0.2102], ["Ga", 0.5, 0.5, 0.2102], ["Ga", 0.6667, 0.8333, 0.2102], ["Ga", 0.5, 0.0, 0.2102], ["Ga", 0.6667, 0.3333, 0.2102], ["Ga", 0.8333, 0.6667, 0.2102], ["Ga", 0.8333, 0.1667, 0.2102], ["N", 0.1667, 0.6667, 0.2231], ["N", 0.3333, 1.0, 0.2231], ["N", 0.1667, 0.1667, 0.2231], ["N", 0.3333, 0.5, 0.2231], ["N", 0.5, 0.8333, 0.2231], ["N", 0.5, 0.3333, 0.2231], ["N", 0.6667, 0.6667, 0.2231], ["N", 0.8333, 1.0, 0.2231], ["N", 0.6667, 0.1667, 0.2231], ["N", 0.8333, 0.5, 0.2231], ["N", 0.0, 0.8333, 0.2231], ["N", 1.0, 0.3333, 0.2231], ["H", 0.3333, 1.0, 0.2438], ["H", 0.1667, 0.1667, 0.2438], ["H", 0.3333, 0.5, 0.2438], ["H", 0.5, 0.8333, 0.2438], ["H", 0.6667, 0.6667, 0.2438], ["H", 0.6667, 0.1667, 0.2438], ["H", 0.8333, 0.5, 0.2438], ["H", 0.0, 0.8333, 0.2438], ["H", 1.0, 0.3333, 0.2438], ["Ge", 0.6301, 0.8047, 0.8968], ["O", 0.8683, 0.5538, 0.8669], ["O", 0.006, 0.714, 0.6532], ["Ge", 0.4861, 0.5402, 0.8627], ["O", 0.9537, 0.4118, 0.6929], ["O", 0.1704, 0.2755, 0.7811], ["O", 0.6702, 0.5943, 0.7351], ["O", 0.8515, 0.1916, 0.603], ["O", 0.0475, 0.6471, 0.9203], ["Ge", 0.2618, 0.5047, 0.6256], ["O", 0.0474, 0.9166, 0.9169], ["O", 0.9742, 0.3885, 0.7912], ["Ge", 0.7465, 0.0408, 0.7455], ["Ge", 0.0268, 0.4983, 0.7219], ["Ge", 0.7001, 0.2846, 0.7348], ["Ge", 0.8329, 0.4225, 0.7821], ["O", 0.7235, 0.5215, 0.9158], ["O", 0.896, 0.1447, 0.7629], ["O", 0.1131, 0.934, 0.7907], ["Al", 0.8757, 0.5316, 0.9031], ["Ge", 0.5311, 0.4436, 0.7202], ["O", 0.152, 0.293, 0.9645], ["Ge", 0.2709, 0.9902, 0.6251], ["O", 0.122, 0.8043, 0.8724], ["O", 0.8008, 0.4587, 0.8156], ["O", 0.6734, 0.2819, 0.7709], ["O", 0.7253, 0.1523, 0.7218], ["O", 0.6999, 0.1245, 0.8727], ["O", 0.6557, 0.3473, 0.6031], ["O", 0.3545, 0.1456, 0.9618], ["O", 0.9849, 0.2368, 0.6515], ["O", 0.1062, 0.4304, 0.7415], ["O", 0.3524, 0.1407, 0.6055], ["Ge", 0.5044, 0.1586, 0.9489], ["O", 0.2408, 0.9552, 0.7392], ["O", 0.0173, 0.0591, 0.6056], ["O", 0.2508, 0.5762, 0.7905], ["O", 0.938, 0.7491, 0.8261], ["O", 0.4481, 0.4748, 0.7928], ["Ge", 0.6859, 0.328, 0.6361], ["O", 0.2969, 0.9036, 0.9149], ["O", 0.8576, 0.1971, 0.9612], ["O", 0.8462, 0.652, 0.6062], ["O", 0.5029, 0.0006, 0.9628], ["O", 0.1533, 0.349, 0.6047], ["O", 0.0262, 0.8758, 0.6967], ["O", 0.6608, 0.1712, 0.6489], ["Ge", 0.0135, 0.6897, 0.8491], ["O", 0.1626, 0.8419, 0.6053], ["Ge", 0.5876, 0.9725, 0.8543], ["Ge", 0.9595, 0.7736, 0.7909], ["Ge", 0.0124, 0.8729, 0.6607], ["O", 0.0144, 0.4936, 0.9671], ["O", 0.0423, 0.5489, 0.603], ["O", 0.6473, 0.3236, 0.9622], ["O", 0.843, 0.3603, 0.9069], ["O", 0.6199, 0.3266, 0.8722], ["Ge", 0.5548, 0.002, 0.6354], ["O", 0.616, 0.8998, 0.651], ["O", 0.7135, 0.819, 0.6039], ["O", 0.8795, 0.9095, 0.654], ["Ge", 0.9609, 0.6154, 0.6232], ["Ge", 0.4836, 0.8392, 0.9472], ["O", 0.5239, 0.4934, 0.9612], ["O", 0.6003, 0.8076, 0.9642], ["Ge", 0.6879, 0.4469, 0.8415], ["O", 0.3113, 0.6877, 0.9566], ["O", 0.5309, 0.8688, 0.9137], ["Ge", 0.5213, 0.4915, 0.657], ["Ge", 0.931, 0.9652, 0.9305], ["Al", 0.0457, 0.3039, 0.7666], ["Ge", 0.0895, 0.8236, 0.7231], ["O", 0.1506, 0.8149, 0.9638], ["O", 0.1085, 0.4278, 0.9234], ["O", 0.8653, 0.4462, 0.7427], ["O", 0.59, 0.9911, 0.7623], ["O", 0.8265, 0.6318, 0.9649], ["O", 0.3841, 0.9565, 0.6448], ["O", 0.5162, 0.625, 0.8938], ["Ge", 0.1002, 0.5654, 0.8019], ["O", 0.8697, 0.4431, 0.643], ["O", 0.9807, 0.1337, 0.9192], ["O", 0.5227, 0.7669, 0.7953], ["O", 0.1647, 0.5211, 0.6509], ["O", 0.7916, 0.7496, 0.7837], ["O", 0.592, 0.3229, 0.7163], ["Ge", 0.5128, 0.9205, 0.7929], ["O", 0.9948, 0.6235, 0.7829], ["O", 0.1159, 0.6808, 0.721], ["O", 0.6123, 0.0227, 0.8202], ["O", 0.3558, 0.6462, 0.6046], ["Ge", 0.6767, 0.5074, 0.9491], ["O", 0.3838, 0.3686, 0.7405], ["Ge", 0.2725, 0.9974, 0.7738], ["O", 0.4136, 0.8887, 0.862], ["Ge", 0.3392, 0.3194, 0.774], ["O", 0.556, 0.9879, 0.6009], ["O", 0.3242, 0.0838, 0.8681], ["O", 0.5203, 0.3099, 0.8278], ["Ge", 0.4065, 0.5967, 0.8052], ["O", 0.5391, 0.1584, 0.9151], ["O", 0.6475, 0.5786, 0.8481], ["Ge", 0.9919, 0.1906, 0.6186], ["Ge", 0.4335, 0.2479, 0.8587], ["O", 0.7466, 0.8873, 0.7347], ["O", 0.1698, 0.0122, 0.65], ["O", 0.3807, 0.3625, 0.8707], ["Ge", 0.1306, 0.5721, 0.9417], ["O", 0.9522, 0.7833, 0.7471], ["O", 0.6601, 0.8684, 0.8637], ["O", 0.6547, 0.6616, 0.6537], ["O", 0.4685, 0.4767, 0.6912], ["Al", 0.9926, 0.3952, 0.6594], ["Ge", 0.7779, 0.7592, 0.748], ["Ge", 0.136, 0.8399, 0.9301], ["O", 0.1081, 0.614, 0.8349], ["Al", 0.2971, 0.9222, 0.879], ["O", 0.3927, 0.5866, 0.8404], ["Ge", 0.6857, 0.2399, 0.8937], ["Ge", 0.7123, 0.8241, 0.6385], ["O", 0.9283, 0.9457, 0.965], ["Ge", 0.0167, 0.2672, 0.943], ["O", 0.7761, 0.8382, 0.9151], ["O", 0.3792, 0.4483, 0.6364], ["O", 0.5878, 0.3785, 0.656], ["O", 0.3473, 0.9075, 0.7903], ["O", 0.3669, 0.1769, 0.7796]]}, "definitions": "The barrier for holes is the channel's valence edge less the insulator's, and that for electrons is the insulator's conduction edge less the channel's. By our own rule, the glass's valence edge passes over one filled level for every 20 anions, which in oxides usually puts it 0.2 to 0.7 eV under the highest, and with nitrogen can put it further. Its conduction edge passes over up to as many empty levels that are spread over fewer than ten atoms.", "run_times": ["r²SCAN and HSE06 on the channel's crystal (4 atoms): 11 s on 16 vCPUs (Intel Xeon).", "melt, quench and vibrations of the glass with PET-MAD, 6 runs (115 atoms): 907 to 3,920 s each on 4 vCPUs (AMD EPYC, Intel Xeon).", "r²SCAN relaxation of the glass in the DFT code, 6 runs (115 atoms): 128 to 476 s each on 16 vCPUs (AMD EPYC, Intel Xeon).", "levels of the glass in the DFT code, once with HSE06 and twice with dielectric-dependent PBE0, 6 runs (115 atoms): 392 to 1,211 s each on 16 vCPUs (AMD EPYC).", "melt and quench of the insulator on the channel with PET-MAD, 10 runs (295 atoms): 743 to 2,589 s each on 16 vCPUs (AMD EPYC, Intel Xeon).", "r²SCAN relaxation of the stack in the DFT code, 10 runs (385 atoms): 401 to 747 s each on 16 vCPUs (AMD EPYC)."]}